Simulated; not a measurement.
{"title": "Cd dissolved in NiSi₂", "series": ["Cd in silicides, between the sites", "Cd in silicides, on a metal's site", "Cd in silicides, on a non-metal's site", "Guests in NiSi₂, between the sites", "Guests in NiSi₂, on the Ni site", "Guests in NiSi₂, on the Si site"], "method": "Plane-wave PAW DFT in our DFT code, in a neutral periodic cell of the ideal crystal, of fixed size, at 0 K, with no zero-point energy or spin–orbit coupling. The learned potential PET-MAD-S 1.6 proposed starting structures, and gives none of the values. r²SCAN relaxed them with quicker settings: a 2×2×2 k-mesh, a smearing of 0.2 eV, coarser grids, larger cores for a host's late metals, and plane waves that fade out around 390 eV. r²SCAN's energies are single points at those structures, on a 5×5×5 mesh (interpolated from a coarser one) with that cutoff at 510 eV and a search for lower electronic and magnetic states, and are extrapolated from a smearing of 0.1 eV to none. PBEsol, RPBE and optB86b-vdW gave single points on the coarse mesh, with spin only where r²SCAN has moments and with those structures stretched to each one's own lattice, and take r²SCAN's correction for the mesh.", "definitions": "A solution energy is that of putting one guest atom in the crystal, and is positive where that costs energy. The guest comes from hexagonal close-packed Cd. A removed host atom goes to a reservoir at either of two limits. Each is where the host meets that pure element (face-centred cubic Ni; diamond-cubic Si) or, if that comes first, where the other element's vacancies cost nothing. Each method has its own limits, which are named as in r²SCAN. These are outer bounds, which ignore antisites, the host's other compounds and any that the guest would form. A relaxation volume is by how much the defect would swell a free crystal, from the cell's pressure. The strain energy is roughly what that swelling would take off the solution energy, and hasn't been taken off. A route's highest saddle includes the making of any vacancy, and so is its activation energy in equilibrium, along its easiest direction. Routes and sites that aren't listed aren't compared, and may be lower.", "known_errors": "These solution energies haven't been checked against measurements. Interstitials' barriers in compounds haven't been checked against measurements. In compounds, activation energies were on average 51% off the measured ones, and 9 of 10 were too high. That misses our mark for the values. In tests, a final mesh 1.6 times as dense moved 9 solution energies by 0.03 eV on average (0.9% of their size, and 0.06 eV at most). Cells of twice the size moved 15 solution energies by 0.05 eV on average (1.4% of their size, and 0.19 eV at most). VASP in our DFT code's place moved 9 solution energies by 0.01 eV on average (0.3% of their size, and 0.03 eV at most).", "doubts": ["Some of these results are doubtful; see the notes after them."], "host": {"name": "NiSi₂", "structure": "fluorite", "space_group": "Fm-3m (225)", "r²SCAN lattice constants, Å": [5.386, 5.386, 5.386], "r²SCAN bulk modulus, GPa": 161, "supercell": "192 sites, at least 15.23 Å from their images", "formation energy, eV per atom": {"r²SCAN": -0.35, "PBEsol": -0.45, "RPBE": -0.31, "optB86b-vdW": -0.33}, "r²SCAN mean Bader charges, e": {"Ni": -0.97, "Si": 0.49}, "r²SCAN chemical potentials, in eV from the pure elements'": {"Ni-rich (where Si vacancies cost nothing)": {"Ni": -0.71, "Si": -0.17}, "Si-rich": {"Ni": -1.05, "Si": 0.0}}}, "sites": {"on the Ni site": {"solution energy, eV": {"against pure Ni": {"r²SCAN": 5.41, "PBEsol": 4.91, "RPBE": 4.62, "optB86b-vdW": 4.64}, "Ni-rich (where Si vacancies cost nothing)": {"r²SCAN": 4.7, "PBEsol": 4.91, "RPBE": 4.62, "optB86b-vdW": 4.64}, "Si-rich": {"r²SCAN": 4.36, "PBEsol": 3.55, "RPBE": 3.68, "optB86b-vdW": 3.66}}, "agreement": "r²SCAN, PBEsol, RPBE and optB86b-vdW put its value against pure Ni from 4.62 to 5.41 eV, a spread of 15% of r²SCAN's value.", "in r²SCAN": {"guest's nearest atoms' distances, Å": {"Si": [2.55, 2.56, 2.56, 2.56, 2.56, 2.56, 2.56, 2.56]}, "guest's Bader charge, e": -0.26, "guest's Bader volume, Å³": 17.0, "guest's moment, μB": 0.0, "relaxation volume, Å³": 22.8, "those distances in the perfect crystal, Å": {"Si": [2.33, 2.33, 2.33, 2.33, 2.33, 2.33, 2.33, 2.33]}, "guest's distance from the site, Å": 0.0, "largest move of a host atom, Å": 0.23, "strain energy of the fixed cell, eV": 0.1, "atoms around the guest (x y z from it, Å)": "Si -1.48 -1.47 -1.47; Si 1.47 1.48 1.48; Si 1.48 -1.48 -1.48; Si 1.48 1.48 -1.48; Si 1.48 -1.48 1.48; Si -1.48 -1.48 1.48; Si -1.48 1.48 -1.47; Si -1.48 1.48 1.48"}}, "on the Si site": {"solution energy, eV": {"against pure Si": {"r²SCAN": 0.6, "PBEsol": 0.77, "RPBE": 0.82, "optB86b-vdW": 0.66}, "Ni-rich (where Si vacancies cost nothing)": {"r²SCAN": 0.43, "PBEsol": 0.09, "RPBE": 0.35, "optB86b-vdW": 0.17}, "Si-rich": {"r²SCAN": 0.6, "PBEsol": 0.77, "RPBE": 0.82, "optB86b-vdW": 0.66}}, "agreement": "r²SCAN, PBEsol, RPBE and optB86b-vdW put its value against pure Si from 0.60 to 0.82 eV, a spread of 37% of r²SCAN's value.", "in r²SCAN": {"guest's nearest atoms' distances, Å": {"Ni": [2.5, 2.5, 2.5, 2.5], "Si": [2.71, 2.71, 2.71, 2.71, 2.71, 2.71]}, "guest's Bader charge, e": 0.28, "guest's Bader volume, Å³": 15.4, "guest's moment, μB": 0.0, "relaxation volume, Å³": 5.8, "those distances in the perfect crystal, Å": {"Ni": [2.33, 2.33, 2.33, 2.33], "Si": [2.69, 2.69, 2.69, 2.69, 2.69, 2.69]}, "guest's distance from the site, Å": 0.0, "largest move of a host atom, Å": 0.17, "strain energy of the fixed cell, eV": 0.01, "atoms around the guest (x y z from it, Å)": "Ni -1.45 1.45 1.45; Ni 1.45 1.45 -1.45; Ni 1.45 -1.45 1.45; Ni -1.45 -1.45 -1.45; Si 0.00 0.00 -2.71; Si -2.71 0.00 0.00; Si 0.00 -2.71 0.00; Si 2.71 0.00 0.00; Si 0.00 2.71 0.00; Si 0.00 0.00 2.71"}}, "added, as an interstitial": {"solution energy, eV": {"r²SCAN": 5.13, "PBEsol": 4.49, "RPBE": 4.35, "optB86b-vdW": 4.41}, "agreement": "r²SCAN, PBEsol, RPBE and optB86b-vdW put it from 4.35 to 5.13 eV, a spread of 15% of r²SCAN's value.", "in r²SCAN": {"form": "The guest is on a site of Si, 0.1 Å from its centre. An atom of Si (3.9 Å from the guest) lies off the sites, 2.24 Å from an atom of Si.", "guest's nearest atoms' distances, Å": {"Ni": [2.53, 2.53, 2.54, 2.55], "Si": [2.63, 2.7, 2.7, 2.76, 2.76, 2.78]}, "guest's Bader charge, e": 0.28, "guest's Bader volume, Å³": 15.8, "guest's moment, μB": 0.0, "relaxation volume, Å³": 24.9, "atoms around the guest (x y z from it, Å)": "Ni -1.41 1.46 1.51; Ni 1.46 -1.41 1.51; Ni -1.53 -1.53 -1.32; Ni 1.57 1.57 -1.24; Si 0.36 0.36 -2.58; Si 0.02 -2.70 0.09; Si -2.70 0.02 0.09; Si 2.76 0.04 0.12; Si 0.04 2.76 0.12; Si 0.03 0.03 2.78", "strain energy of the fixed cell, eV": 0.12}}}, "compared": {"Ni-rich (where Si vacancies cost nothing)": {"lowest of these sites": {"r²SCAN": "Si site", "PBEsol": "Si site", "RPBE": "Si site", "optB86b-vdW": "Si site"}, "each route's highest saddle over the guest on its lowest site, eV": {"as an interstitial": {"r²SCAN": 6.62, "PBEsol": 6.15, "RPBE": 5.67, "optB86b-vdW": 5.93}, "by Si vacancies": {"r²SCAN": 1.38, "PBEsol": 1.32, "RPBE": 1.35, "optB86b-vdW": 1.29}}, "lowest of these routes": {"r²SCAN": "by Si vacancies", "PBEsol": "by Si vacancies", "RPBE": "by Si vacancies", "optB86b-vdW": "by Si vacancies"}}, "Si-rich": {"lowest of these sites": {"r²SCAN": "Si site", "PBEsol": "Si site", "RPBE": "Si site", "optB86b-vdW": "Si site"}, "each route's highest saddle over the guest on its lowest site, eV": {"as an interstitial": {"r²SCAN": 6.45, "PBEsol": 5.47, "RPBE": 5.2, "optB86b-vdW": 5.44}, "by Si vacancies": {"r²SCAN": 1.55, "PBEsol": 2.0, "RPBE": 1.82, "optB86b-vdW": 1.78}}, "lowest of these routes": {"r²SCAN": "by Si vacancies", "PBEsol": "by Si vacancies", "RPBE": "by Si vacancies", "optB86b-vdW": "by Si vacancies"}}}, "notes_on_the_results": {"doubts": ["The route by Si vacancies has doubts, which its own record lists."]}, "run_times": ["r²SCAN relaxation of the perfect supercell, in our DFT code (192 atoms): 103 s on 16 vCPUs (AMD EPYC).", "r²SCAN single points at the full cutoff, on the fine mesh with a search for lower electronic states, and on the coarse mesh, in our DFT code, 6 runs (192 to 193 atoms): 64 to 103 s each on one H100.", "single points in PBEsol, RPBE, optB86b-vdW, in our DFT code, 4 runs (192 to 193 atoms): 13 to 34 s each on one H100.", "relaxations of a reference crystal or molecule in each functional, in our DFT code, 8 runs (1 to 8 atoms): 6 to 19 s each on 8 vCPUs (AMD EPYC).", "a search for single sites' forms with the learned potential PET-MAD-S 1.6, which only proposes structures, 2 runs (192 atoms): 221 to 264 s each on 8 vCPUs (AMD EPYC).", "r²SCAN relaxations of one site, in our DFT code, 2 runs (192 atoms): 115 to 165 s each on 8 vCPUs (AMD EPYC 9755).", "a search for forms and paths with the learned potential PET-MAD-S 1.6, which only proposes structures, 2 runs (193 atoms): 3,887 to 4,076 s each on 16 vCPUs (AMD EPYC).", "a stretch of the search for the lowest path, which is many r²SCAN relaxations and elastic bands, in our DFT code (193 atoms): 176 s on one H100."]}